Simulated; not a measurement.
{"formula": "YScO3", "space_group": "P6_3/mmc", "property": "electric field gradients and quadrupole couplings", "method": {"name": "r²SCAN", "program": "dft", "known_error": "In our tests on 74 crystals, 83 quadrupole couplings of various elements lay typically 10% from the measured ones, and within 25% four times in five, though small ones can be far off."}, "notes": ["The gradients are for atoms at rest. Vzz is the tensor's principal value of largest size. A coupling is the size of eQVzz/h, for the isotope's tabulated quadrupole moment Q (Stone, IAEA, INDC(NDS)-0833, 2021). A site's number counts its element's sites in the structure's order.", "The remaining notes are on the crystal's structure and ground state.", "The gap in r²SCAN is typically 20 to 30% too narrow, by our tests."], "caution": "The crystal's structure or ground state is in some doubt; see the notes after the results.", "structure": {"cell": {"a": 3.566, "c": 12.27}, "sites": [["Y", "2a", 0, 0, 0], ["Sc", "2c", "1/3", "2/3", 0.25], ["O", "2b", 0, 0, 0.25], ["O", "4f", "1/3", "2/3", 0.0825]], "relaxed_in": "r²SCAN", "starting_structure": "a calculated one from the Materials Project"}, "values": {"sites": {"Y": {"Vzz_1e21_V_per_m2": 12.5, "asymmetry": 0.0}, "Sc": {"Vzz_1e21_V_per_m2": -5.94, "asymmetry": 0.0, "Vzz_axis": "along c (towards a neighbouring O)", "isotope": "45Sc", "quadrupole_coupling_size_MHz": 31.6, "highest_NQR_line_MHz": 6.77}, "O1": {"Vzz_1e21_V_per_m2": -2.55, "asymmetry": 0.0, "isotope": "17O", "quadrupole_coupling_size_MHz": 1.58, "highest_NQR_line_MHz": 0.474}, "O2": {"Vzz_1e21_V_per_m2": -0.76, "asymmetry": 0.0, "isotope": "17O", "quadrupole_coupling_size_MHz": 0.47, "highest_NQR_line_MHz": 0.141}}}, "ground_state": {"method": "r²SCAN", "program": "dft", "energy_above_hull_meV_per_atom": 37, "magnetic_order": "none"}, "notes_on_the_results": {"notes": ["The remaining notes are on the crystal's structure and ground state.", "Another structure of this formula, one from the Materials Project in space group Pnma, lies 21 meV per atom below the crystal."]}, "run_times": {"this_property": ["r²SCAN single point with electric field gradients (10 atoms, 363 k-points): 4 s on 4 vCPUs (AMD EPYC)."]}}